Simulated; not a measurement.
{"formula": "WTe2", "space_group": "P-6m2", "property": "effective masses", "method": {"name": "r²SCAN+rVV10 without spin–orbit coupling or phonons, as the bare bands' conductivity masses, averaged over each edge's carriers at 300 K", "program": "The DFT code and BoltzTraP2 26.3.1", "known_error": "In our tests against HSE06 with spin–orbit coupling, r²SCAN's mean masses were 8% off for the electrons of 12 semiconductors and 13% off for the holes of nine, which were mostly too light."}, "notes": ["A carrier's mass is the harmonic mean over directions.", "The distance to the next band is the least at one k-point, among the states within 0.1 eV of the edge.", "Spin–orbit coupling on its heavy atoms can change the masses markedly.", "The remaining notes are on the crystal's structure and ground state.", "Without spin–orbit coupling, a narrow gap in r²SCAN+rVV10 of a compound of Sb, Te, Hg or Tl can be too wide as well as too narrow.", "With spin–orbit coupling a gap in r²SCAN+rVV10 is usually too narrow, so it needn't be nearer the real one than the gap without."], "caution": "The crystal's structure or ground state is in some doubt; see the notes after the results.", "structure": {"cell": {"a": 3.543, "c": 28.901}, "sites": [["W", "1a", 0, 0, 0], ["W", "1d", "1/3", "2/3", 0.5], ["W", "2g", 0, 0, 0.2525], ["Te", "2g", 0, 0, 0.4378], ["Te", "2h", "1/3", "2/3", 0.0622], ["Te", "2i", "2/3", "1/3", 0.1904], ["Te", "2i", "2/3", "1/3", 0.3148]], "relaxed_in": "r²SCAN+rVV10", "starting_structure": "a calculated one from the Open Quantum Materials Database"}, "values": {"electron_mass_mₑ": 0.51, "electron_masses_by_direction_mₑ": {"in the ab plane": 0.4, "along c": 1.2}, "electron_density_of_states_mass_mₑ": 2.7, "effective_density_of_conduction_states_at_300_K_per_cm3": 1.1e+20, "conduction_bottom_at": "K", "distance_to_the_next_conduction_band_eV": 0.0, "hole_mass_mₑ": 1.1, "hole_masses_by_direction_mₑ": {"in the ab plane": 0.73, "along c": 15}, "hole_density_of_states_mass_mₑ": 2.0, "effective_density_of_valence_states_at_300_K_per_cm3": 7e+19, "valence_top_at": "Γ", "distance_to_the_next_valence_band_eV": 0.05}, "ground_state": {"method": "r²SCAN+rVV10", "program": "dft", "energy_above_hull_meV_per_atom": 40, "magnetic_order": "none"}, "notes_on_the_results": {"notes": ["Three bands meet at the conduction bottom.", "The valence band comes within 0.02 eV of its top at K too.", "The remaining notes are on the crystal's structure and ground state.", "The crystal lies 40 meV per atom above another structure of this formula, one from the Materials Project in space group Pmn2_1."]}, "run_times": {"this_property": ["r²SCAN+rVV10 single point with band energies, 6 runs (12 atoms, 49 k-points): from 9 s (bands at 38 k-points) to 99 s (bands at 320 k-points) on 16 vCPUs, summing to 4.4 min.", "r²SCAN+rVV10 single point with band energies (12 atoms, 49 k-points, bands at 1 k-point): 30 s on 4 vCPUs (Intel Xeon).", "BoltzTraP2, band interpolation and Boltzmann transport (12 atoms, 8 bands, 483 irreducible k-points): 38 s on 4 vCPUs (AMD EPYC).", "Together these used 75 vCPU-minutes."]}}